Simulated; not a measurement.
{"formula": "Mg3In4Sn4", "space_group": "C2/m", "property": "plasma frequency and Fermi velocity", "method": {"name": "r²SCAN", "program": "The DFT code and BoltzTraP2 26.3.1", "known_error": "In our tests on 28 metals, its plasma frequencies missed the measured ones by 13% in the median and were mostly too high, most of all in the magnets Fe and FeSn, at 1.7 and 2.6 times the measured."}, "notes": ["The sums over the Fermi surface are at 300 K, without spin–orbit coupling. The plasma frequency is Drude's, unscreened. All electrons are taken to have one mean free path λ, which isn't calculated. Correlations that make electrons heavier are left out.", "The remaining notes are on the crystal's structure and ground state.", "The crystal's structure is within 0.1 Å of space group Immm.", "r²SCAN puts grey tin, the reference for Sn, about 0.1 eV per atom too far below white tin, the metal (against the real difference in Mehl et al., arXiv:2010.07168). So a metal's formation energy can be about 0.1 eV too high for each Sn atom, as our fit to measured intermetallics also finds, with a wide scatter. That changes its energy above the hull only where elemental Sn is a competing phase."], "caution": "Some of these results are doubtful; see the notes after them.", "structure": {"cell": {"a": 41.503, "b": 4.327, "c": 3.123, "beta": 94.2}, "sites": [["Mg", "2a", 0, 0, 0], ["Mg", "4i", 0.3661, 0, 0.8676], ["In", "4i", 0.0924, 0, 0.5912], ["In", "4i", 0.2736, 0, 0.2759], ["Sn", "4i", 0.1729, 0, 0.6703], ["Sn", "4i", 0.4603, 0, 0.4613]], "relaxed_in": "r²SCAN", "starting_structure": "a calculated one from the Alexandria database"}, "values": {"plasma_frequency_eV": 6.18, "rms_fermi_velocity_1e5_m_per_s": 9.62, "resistivity_times_mean_free_path_1e-16_ohm_m2": 13.5, "lowest_plasma_frequency_eV": 5.28, "highest_plasma_frequency_eV": 7.16, "resistivity_times_mean_free_path_along_best_axis_1e-16_ohm_m2": 10.8, "resistivity_times_mean_free_path_along_worst_axis_1e-16_ohm_m2": 17.4}, "ground_state": {"method": "r²SCAN", "program": "dft", "energy_above_hull_meV_per_atom": 79, "magnetic_order": "none"}, "notes_on_the_results": {"notes": ["The plasma frequency is 7.16 eV along c, 5.94 along b and 5.28 normal to the bc plane, with a root mean square of 6.18. On their own k-mesh, these sums have 0.40 states per eV and atom at the Fermi level.", "The resistivity times λ is 10.8 × 10⁻¹⁶ Ω m² along c, 13.7 along b and 17.4 normal to the bc plane, with a harmonic mean of 13.5.", "These figures aren't quite converged: between the two densest k-meshes that were used, the lowest, the middle and the highest plasma frequency differ by 0.29, 0.02 and 0.43 eV, and their root mean square by 4%.", "A check of the slopes at some points suggests that the interpolation makes the plasma frequency about 4% too low.", "The remaining notes are on the crystal's structure and ground state.", "The crystal's relaxation began in space group P-1 with 11 atoms in the primitive cell, and ended within 0.03 Å of the higher symmetry of space group C2/m."]}, "run_times": {"this_property": ["r²SCAN single point with band energies, 14 runs (11 atoms, 176 k-points): from 22 s (bands at 146 k-points) to 65 s (bands at 1,693 k-points) on 16 vCPUs, summing to 10 min.", "BoltzTraP2, band interpolation and Boltzmann transport, 4 runs (11 atoms, 12 bands): from 14 s (146 irreducible k-points) to 52 s (3,046 irreducible k-points) on 4 vCPUs (AMD EPYC), summing to 1.8 min.", "BoltzTraP2, band interpolation and Boltzmann transport (11 atoms, 12 bands, 8,464 irreducible k-points): 2.8 min on 32 vCPUs (AMD EPYC).", "Together these used 4.4 vCPU-hours."]}}